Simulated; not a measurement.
{"formula": "Lu2In", "space_group": "P6_3/mmc", "property": "relaxed structure and formation energy", "method": {"name": "r²SCAN", "program": "dft", "known_error": "On alloys and other crystals with few anions or none in our tests, it missed measured formation enthalpies by 0.05 eV per atom and volumes by 1.5% on average. Its competing phases and elements may have used one too. Put on one zero, their energies agreed within 0.13 meV per atom in nine of ten, but about one magnetic run in fifty ended in another state."}, "notes": ["A learned potential took the relaxation's first steps, and DFT finished it. No distortion of lower symmetry was looked for, except any that an order of spins or orbitals brings, so the crystal may be unstable against one.", "The hull is built from a list of measured and predicted phases of these elements, in the same method. Most of those were relaxed by a learned potential and then loosely by DFT, which in a few left the potential's cell as it was.", "The states at the Fermi level are averaged over about 0.1 eV.", "A label such as Lu1 counts that element's sites, in the structure's order.", "Our list of phases has no other structure of this formula, so none was compared."], "caution": "Some of these results are doubtful; see the notes after them.", "structure": {"cell": {"a": 5.237, "c": 6.556}, "sites": [["Lu", "2a", 0, 0, 0], ["Lu", "2c", "1/3", "2/3", 0.25], ["In", "2d", "1/3", "2/3", 0.75]], "relaxed_in": "r²SCAN", "before_relaxation": {"source": "a calculated one from the Materials Project", "space_group": "P6_3/mmc", "cell": {"a": 5.242, "c": 6.562}, "sites": [["Lu", "2a", 0, 0, 0], ["Lu", "2c", "1/3", "2/3", 0.25], ["In", "2d", "1/3", "2/3", 0.75]]}}, "values": {"formation_energy_eV_per_atom": -0.412, "energy_above_hull_meV_per_atom": 0, "cohesive_energy_eV_per_atom": 4.1, "band_gap_eV": 0.0, "states_at_fermi_level_per_eV_per_atom": 0.93, "unenhanced_sommerfeld_coefficient_mJ_per_K2_per_mol_of_atoms": 2.19, "density_g_per_cm3": 9.91, "volume_Å3_per_atom": 25.95, "magnetic_order": "ferromagnetic", "kind_of_order_is_decided_in_this_method": false, "net_moment_μB_per_formula_unit": 0.4, "dimensions_of_bonding": 3, "is_polar": false, "nearest_neighbours_Å": {"Lu–In": 3.02, "Lu–Lu": 3.28}, "neighbours": {"Lu1": "8 Lu (2 at 3.28 and 6 at 3.44 Å) and 6 In at 3.44 Å", "Lu2": "5 In (3 at 3.02 and 2 at 3.28 Å) and 6 Lu at 3.44 Å", "In": "11 Lu (3 at 3.02, 2 at 3.28 and 6 at 3.44 Å)"}, "lowest_mixture_of_other_formulas": [{"formula": "Lu5In3", "space_group": "I4/mcm", "share_of_atoms": 0.889, "formation_energy_eV_per_atom": -0.452, "structure_is_by_analogy": true}, {"formula": "Lu", "share_of_atoms": 0.111}], "energy_above_that_mixture_meV_per_atom": -10}, "notes_on_the_results": {"notes": ["The formation energy is relative to hcp Lu (ferromagnetic in r²SCAN, unlike the real metal; the moments lower it by about 25 meV per atom) and tetragonal In.", "The relaxed crystal is itself among the listed phases, one from the Materials Project, and the Materials Project or the COD lists a sample in its space group.", "The magnetic order is undecided, since the lowest states are too close to rank with confidence. DFT often gives a metal weak moments that the real one lacks, so this one's may not be real."]}, "run_times": {"relaxation_and_ground_state": ["r²SCAN single point, 9 runs (6 atoms): from 11 s (100 k-points, spin-polarised) to 1.8 min (384 k-points, spin-polarised, light settings) on 4 vCPUs (AMD EPYC), summing to 4.8 min.", "r²SCAN single point (12 atoms, 192 k-points, spin-polarised, light settings): 20 s on 16 vCPUs (AMD EPYC).", "r²SCAN relaxation (6 atoms, 294 k-points, spin-polarised, 5 steps): 16 s on 16 vCPUs (AMD EPYC).", "r²SCAN single point with band energies (6 atoms, 800 k-points, bands at 146 k-points, spin-polarised): 25 s on 16 vCPUs (AMD EPYC).", "Together these used 36 vCPU-minutes."]}}